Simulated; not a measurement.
{"formula": "Np6PuO12", "space_group": "R-3", "property": "magnetic ground state among collinear orders", "method": {"name": "r²SCAN", "program": "dft", "known_error": "On compounds of Ce, Yb and the actinides in our tests, it told rightly whether a magnet has a net moment or is an antiferromagnet in 29 of 41, and gave moments to 30 of 43 that have no magnetic order. Its competing phases and elements may have used any of our builds. Put on one zero, their energies agreed within 0.13 meV per atom in nine of ten, but about one magnetic run in fifty ended in another state."}, "notes": ["The moments are spins alone, and a site's is that within a sphere whose radius is about 0.4 of its atom's shortest bond.", "A label such as O1 counts that element's sites, in the structure's order.", "The values with spin–orbit coupling rest on a further run, with no atom moved and the spins started along c. All the others leave it out. A small change in an actinide's spin doesn't show that the coupling matters little.", "The polarisation is averaged over about 0.1 eV.", "A partly filled 5f shell has several states in r²SCAN, and a calculation can end in one that is up to 0.1 eV per atom above the lowest, with another gap and another ranking of the magnetic orders.", "The moments on neptunium and plutonium are the spins alone, without the orbital moment, which opposes the spin and is usually as large or larger. The real moments on neptunium and plutonium, and their order, may be quite different, or they may vanish. With five 5f electrons plutonium's real moment is about 1 μB at most, and with six it is zero, so a larger spin here doesn't mean a larger real moment.", "r²SCAN can give a metal moments that are too large, or that the real one lacks, and can choose the wrong order."], "caution": "Some of these results are doubtful; see the notes after them.", "structure": {"cell": {"a": 10.304, "c": 9.496}, "sites": [["Np", "18f", 0.0463, 0.2551, 0.6529], ["Pu", "3a", 0, 0, 0], ["O", "18f", 0.0364, 0.2203, 0.3983], ["O", "18f", 0.0383, 0.2184, 0.8952]], "relaxed_in": "r²SCAN", "starting_structure": "a calculated one from the Alexandria database"}, "values": {"magnetic_order": "ferromagnetic", "kind_of_order_is_decided_in_this_method": false, "net_moment_μB_per_formula_unit": 26.0, "magnetisation_T": 1.04, "site_moments_μB": {"Np": [3.13, 2.78], "Pu": 4.1, "O1": -0.03, "O2": -0.03}, "spin_polarisation_at_fermi_level_percent": 100, "whole_band_gap_of_the_insulating_spin_eV": 4.26, "with_spin_orbit": {"sizes_of_spin_moments_μB": {"Np": {"from": 2.35, "to": 3.0}, "Pu": 3.93}, "net_spin_moment_μB_per_formula_unit": 19.25}, "without_it_on_the_same_k_points": {"sizes_of_spin_moments_μB": {"Np": {"from": 2.77, "to": 3.14}, "Pu": 4.1}, "net_spin_moment_μB_per_formula_unit": 26.0}, "list_of_orders_from_another_structure_or_filling": [{"order": "spins opposed in 1/3 of the Np–Np pairs at 3.72 Å and none of the Np–Pu pairs at 3.76 Å", "energy_meV_per_magnetic_atom": -2.0}, {"order": "parallel spins", "energy_meV_per_magnetic_atom": 0}, {"order": "spins opposed in 1/3 of the Np–Np pairs at 3.72 Å and 1/3 of the Np–Pu pairs at 3.76 Å", "energy_meV_per_magnetic_atom": 3.5}, {"order": "Np opposed to Pu (spins opposed in none of the Np–Np pairs at 3.72 Å and all of the Np–Pu pairs at 3.76 Å)", "energy_meV_per_magnetic_atom": 16.1}, {"order": "spins opposed in all of the Np–Np pairs at 3.72 Å and none of the Np–Pu pairs at 3.76 Å", "energy_meV_per_magnetic_atom": 19.6}]}, "ground_state": {"method": "r²SCAN", "program": "dft", "energy_above_hull_meV_per_atom": 8}, "notes_on_the_results": {"notes": ["By their coarse meshes of k-points, the list's energies can be several meV off.", "The runs in the list of orders had another structure, spin state or filling of the orbitals than the ground state, so their energies don't measure the coupling of its spins.", "The magnetic order is undecided, since an order that lay near or below parallel spins in rougher runs has no final run on this structure. The values are for the lowest that has one.", "This is the lowest state found from 23 collinear starts. The list's distances and energies, per Np or Pu atom, are from rougher runs with fewer k-points, on the structure to which parallel spins first relaxed. With the full k-points, the best other state (spins opposed in 1/3 of the Np–Np pairs at 3.72 Å and 1/6 of Np–Pu at 3.76 Å) lies 8.4 meV per Np or Pu atom higher. Relaxing the crystal in its magnetic order failed or led to another order, so its structure is not its own minimum. The list leaves out further states, from +4.0 up.", "Parallel spins gain 25 meV per Np or Pu atom on leaving the crystal's symmetry, under which the electrons share a degenerate level's orbitals equally. That comes from filling some of those orbitals rather than others, together with the distortion, and mostly from the filling if the atoms hardly move.", "Spin–orbit coupling, which the search of orders leaves out, splits an f shell's levels by itself, so the real crystal may gain nothing by distorting.", "A distortion to a lower symmetry strains the crystal by up to 1.0% and shifts atoms by up to 0.09 Å, which is averaged out in the structure that is given. Before that averaging, Pu has 6 O (2 at 2.29, 2 at 2.30 and 2 at 2.33 Å).", "Another order, which lay 2.0 meV per Np or Pu atom below parallel spins in the rougher runs, has no final run on this state's structure. So their lead may be smaller.", "It is a half-metal, with its gap in the minority spin. r²SCAN puts the filled 5f levels of neptunium and plutonium too high and the empty ones too low, which can close a gap, and then makes its magnetic order and spin polarisation unreliable. Such salts are usually insulators, so the real crystal may well have a gap."]}}